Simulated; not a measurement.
{"formula": "ScCrTeO6", "space_group": "P-31c", "property": "phonon spectrum", "method": {"name": "harmonic phonons by finite displacements in r²SCAN+U", "program": "The DFT code for the forces and phonopy 4.13 for the interpolation, with our own scripts for the force constants and sums", "known_error": "In our tests of r²SCAN on magnetic insulators, mostly with a U, the highest optical frequency at Γ, without any longitudinal shift, was typically 1% from the measured one and at worst 35% (17 crystals), and the entropy, which lacks the spins' part, up to 22% too low (4)."}, "notes": ["The force constants are from frozen waves at 6 distinct wavevectors, on a superlattice that is at least 10 Å across.", "Its magnetic state has less symmetry than its space group, as has any distortion that comes with it, which can split modes, and where it makes two kinds of one named point, the softer is listed.", "The LO–TO splitting is from Born charges and ε∞ found by perturbation theory with PBEsol+U, on the crystal as relaxed in PBEsol+U, with a U of 2.8 eV on Cr, so the longitudinal modes and the highest frequency are less sure than the rest.", "The sums over the modes are given whether or not the crystal survives to each temperature, and leave out anharmonicity, thermal expansion and the spins' part.", "An instability between the calculated wavevectors could be missed, as could a weak one to a uniform strain.", "The Debye temperature is that of a Debye spectrum with the same mean frequency, and can lie far from the usual one, which rests on the sound waves.", "The dispersion's lines are in the reciprocal axes of the conventional cell, and run from Γ up to the wave that doubles the primitive cell. A point with * is interpolated, which is least sure for the lowest branches, and can make a real mode imaginary. At ζ = 0 the longitudinal modes have their shift for that direction. The moments make some equivalent directions unlike. Each line is only one of those, and its indices don't say which.", "The values leave out spin–orbit coupling.", "The remaining notes are on the crystal's structure and ground state.", "In our tests on oxides, the gap in r²SCAN with a U missed measured ones by 0.5 eV on average, and was about as often too wide as too narrow.", "r²SCAN+U can choose the wrong magnetic order, or give one to a crystal that really has none."], "values": {"has_imaginary_modes": false, "highest_frequency_cm-1": 752, "optical_frequencies_at_gamma_cm-1": [121, 121, 162, 205, 205, 205, 208, 237, 245, 245, 249, 249, 297, 297, 315, 320, 350, 351, 352, 368, 368, 383, 386, 386, 394, 394, 424, 480, 480, 494, 494, 507, 507, 516, 517, 520, 538, 580, 584, 584, 595, 597, 597, 599, 661, 661, 663, 664, 720, 720, 750], "frequencies_at_zone_boundary_cm-1": {"A": [77, 77, 77, 77, 110, 110, 209, 209, 231, 231, 231, 231, 270, 270, 270, 270, 298, 298, 353, 353, 361, 361, 361, 361, 391, 391, 391, 391, 411, 411, 485, 485, 485, 485, 513, 513, 514, 514, 544, 544, 589, 589, 591, 591, 591, 591, 662, 662, 662, 662, 720, 720, 752, 752], "M": [102, 123, 125, 152, 154, 169, 184, 191, 209, 217, 224, 237, 250, 270, 272, 284, 287, 291, 306, 324, 325, 338, 343, 344, 353, 378, 395, 397, 417, 433, 490, 494, 502, 507, 507, 509, 519, 521, 522, 531, 593, 601, 612, 615, 626, 628, 634, 637, 650, 652, 704, 711, 727, 737], "L": [124, 124, 128, 128, 163, 163, 192, 192, 207, 207, 234, 234, 246, 246, 272, 272, 299, 299, 325, 325, 328, 328, 341, 341, 366, 366, 396, 396, 426, 426, 495, 495, 499, 499, 511, 511, 523, 523, 526, 526, 591, 591, 608, 608, 632, 632, 634, 634, 655, 655, 706, 706, 731, 731]}, "dispersion_cm-1": {"(ζ, 0, 0)": {"ζ = 0": [0, 0, 0, 121, 121, 162, 205, 205, 206, 208, 237, 245, 247, 249, 281, 297, 297, 315, 320, 351, 352, 368, 368, 372, 383, 386, 386, 394, 394, 424, 480, 493, 494, 499, 507, 516, 517, 520, 538, 572, 580, 584, 595, 597, 597, 599, 625, 661, 663, 663, 720, 721, 732, 750], "ζ = 1/4*": [78, 85, 122, 133, 143, 150, 188, 199, 210, 221, 235, 237, 244, 260, 262, 285, 289, 295, 311, 344, 346, 351, 360, 360, 368, 380, 389, 400, 416, 424, 486, 496, 496, 503, 506, 512, 514, 518, 531, 550, 593, 594, 601, 607, 608, 616, 628, 650, 658, 659, 711, 715, 735, 738], "ζ = 1/2": [102, 123, 125, 152, 154, 169, 184, 191, 209, 217, 224, 237, 250, 270, 272, 284, 287, 291, 306, 324, 325, 338, 343, 344, 353, 378, 395, 397, 417, 433, 490, 494, 502, 507, 507, 509, 519, 521, 522, 531, 593, 601, 612, 615, 626, 628, 634, 637, 650, 652, 704, 711, 727, 737]}, "(ζ, ζ, 0)": {"ζ = 0": [0, 0, 0, 121, 121, 162, 205, 205, 206, 208, 237, 245, 247, 249, 281, 297, 297, 315, 320, 351, 352, 368, 368, 372, 383, 386, 386, 394, 394, 424, 480, 493, 494, 499, 507, 516, 517, 520, 538, 572, 580, 584, 595, 597, 597, 599, 625, 661, 663, 663, 720, 721, 732, 750], "ζ = 1/3*": [134, 134, 144, 151, 159, 159, 178, 178, 212, 212, 226, 232, 255, 255, 255, 268, 290, 290, 318, 318, 347, 347, 358, 364, 364, 364, 378, 378, 414, 430, 493, 494, 494, 496, 504, 504, 523, 526, 526, 530, 606, 611, 612, 614, 615, 615, 636, 636, 656, 656, 707, 707, 727, 734], "ζ = 1/2": [102, 123, 125, 152, 154, 169, 184, 191, 209, 217, 224, 237, 250, 270, 272, 284, 287, 291, 306, 324, 325, 338, 343, 344, 353, 378, 395, 397, 417, 433, 490, 494, 502, 507, 507, 509, 519, 521, 522, 531, 593, 601, 612, 615, 626, 628, 634, 637, 650, 652, 704, 711, 727, 737]}, "(0, 0, ζ)": {"ζ = 0": [0, 0, 0, 121, 121, 162, 205, 205, 205, 215, 245, 245, 249, 249, 267, 297, 297, 320, 350, 351, 352, 368, 368, 370, 383, 386, 386, 394, 394, 424, 480, 480, 493, 494, 507, 507, 516, 517, 538, 551, 580, 584, 584, 595, 597, 597, 661, 661, 663, 663, 720, 721, 740, 750], "ζ = 1/4*": [40, 40, 59, 108, 108, 148, 205, 213, 215, 215, 242, 242, 254, 254, 276, 288, 288, 319, 344, 354, 354, 365, 366, 366, 388, 388, 393, 394, 396, 421, 481, 481, 490, 490, 509, 510, 515, 516, 539, 548, 583, 586, 586, 593, 595, 595, 661, 661, 663, 663, 720, 720, 745, 752], "ζ = 1/2": [77, 77, 77, 77, 110, 110, 209, 209, 231, 231, 231, 231, 270, 270, 270, 270, 298, 298, 353, 353, 361, 361, 361, 361, 391, 391, 391, 391, 411, 411, 485, 485, 485, 485, 513, 513, 514, 514, 544, 544, 589, 589, 591, 591, 591, 591, 662, 662, 662, 662, 720, 720, 752, 752]}}, "density_of_states": {"bin_width_cm-1": 40, "percent_of_modes": [0, 1, 3, 5, 6, 7, 7, 6, 8, 9, 4, 0, 13, 5, 4, 9, 5, 4, 4]}, "mean_frequency_cm-1": 413, "mean_frequency_by_element_cm-1": {"Sc": 251, "Cr": 334, "Te": 260, "O": 479}, "debye_temperature_of_the_mean_frequency_K": 793, "widest_gap_cm-1": 45, "branch_groups": [{"branches": 30, "range_cm-1": [0, 435], "kinetic_energy_percent": {"O": 48, "Sc": 19, "Te": 17, "Cr": 15}}, {"branches": 10, "range_cm-1": [480, 572], "kinetic_energy_percent": {"O": 86, "Cr": 12}}, {"branches": 10, "range_cm-1": [580, 664], "kinetic_energy_percent": {"O": 93}}, {"branches": 4, "range_cm-1": [704, 752], "kinetic_energy_percent": {"O": 92}}], "zero_point_energy_meV_per_atom": 76.9, "vibrational_free_energy_meV_per_atom": {"50 K": 77, "100 K": 76, "200 K": 70, "298 K": 58, "600 K": -13, "1000 K": -162}, "vibrational_entropy_J_per_K_mol_atoms": {"50 K": 0.5, "100 K": 2.6, "200 K": 8.8, "298 K": 15.0, "600 K": 29.4, "1000 K": 41.4}, "isochoric_heat_capacity_J_per_K_mol_atoms": {"50 K": 1.4, "100 K": 5.4, "200 K": 13.1, "298 K": 17.8, "600 K": 22.7, "1000 K": 24.1}, "isochoric_specific_heat_at_298_K_J_per_g_K": 0.499, "mean_on_site_force_constant_N_per_m": {"Sc": 187, "Cr": 408, "Te": 740, "O": 242}, "rms_displacement_along_one_axis_at_298_K_Å": {"Sc": 0.064, "Cr": 0.056, "Te": 0.05, "O": 0.069}, "rms_displacement_along_one_axis_at_0_K_Å": {"Sc": 0.041, "Cr": 0.035, "Te": 0.027, "O": 0.052}, "rms_displacement_by_axis_at_298_K_Å": {"Sc": {"c": 0.061, "perpendicular to c": 0.065}, "Cr": {"c": 0.064, "perpendicular to c": 0.051}, "Te": {"c": 0.055, "perpendicular to c": 0.048}, "O": {"c": 0.072, "perpendicular to c": 0.068}}}, "structure": {"cell": {"a": 5.056, "c": 9.101}, "sites": [["Sc", "2b", 0, 0, 0], ["Cr", "2c", "1/3", "2/3", 0.25], ["Te", "2d", "2/3", "1/3", 0.25], ["O", "12i", 0.0085, 0.3537, 0.6341]], "relaxed_in": "r²SCAN+U (U = 1 eV on Cr)", "starting_structure": "a calculated one from the Open Quantum Materials Database"}, "ground_state": {"method": "r²SCAN+U", "program": "dft", "energy_above_hull_meV_per_atom": 21, "magnetic_order": "antiferromagnetic"}, "notes_on_the_results": {"notes": ["The optical frequencies at Γ are without the shift of the longitudinal modes, which takes none above the highest.", "The zone's boundary is listed only where a wave doubles the cell. The softest mode there has 42% of its kinetic energy on Te, 29% on O, 17% on Cr and 11% on Sc, and moves the atoms mostly perpendicular to c.", "The forces are those of its calculated antiferromagnetic order at 0 K."]}, "run_times": {"this_property": ["r²SCAN+U single point, 134 runs (spin-polarised): from 18 s (36 atoms, 48 k-points) to 1.9 min (72 atoms, 24 k-points) on 16 vCPUs (AMD EPYC), summing to 2.7 h.", "PBEsol+U single point (36 atoms, 24 k-points, spin-polarised): 29 s on 4 vCPUs (AMD EPYC).", "PBEsol+U single point (36 atoms, 90 k-points, spin-polarised): 25 s on 16 vCPUs (AMD EPYC).", "PBEsol+U relaxation (36 atoms, 24 k-points, spin-polarised, 5 steps): 22 s on 16 vCPUs (AMD EPYC).", "PBEsol+U single point with band energies, 3 runs (36 atoms, 90 k-points, spin-polarised): from 25 s (bands at 20 k-points) to 45 s (bands at 47 k-points) on 16 vCPUs (AMD EPYC), summing to 97 s.", "PBEsol+U DFPT permittivity and Born charges with their ground state (36 atoms, 45 k-points, further k-points of its own for the field's response, spin-polarised): 2.3 min on 16 vCPUs (AMD EPYC).", "phonopy, phonon spectrum and thermal properties from given force constants (18 atoms): 25 s on 4 vCPUs (Intel Xeon).", "phonopy, phonon density of states from given force constants (18 atoms): 11 s on 4 vCPUs (Intel Xeon).", "phonopy, phonon dispersion from given force constants (18 atoms): 2 s on 4 vCPUs (Intel Xeon).", "Together these used 45 vCPU-hours."]}}